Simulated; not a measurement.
{"formula": "CrSO4·3H2O", "space_group": "Cc", "property": "dielectric response", "method": {"name": "r²SCAN+U (U = 1 eV on Cr) finite displacements for the vibrations and the Born charges, by forces and Berry phases, and HSE06 perturbation theory for the electronic permittivity, at 0 K, in its magnetic order", "program": "dft", "known_error": "In our tests of this method on magnetic insulators in which HSE06 gave a value, most of them with a U, the electronic permittivity was typically 5% from the measured one (12 crystals, whose mean errors reached 10%), and the static one typically 7% (15, many measured at room temperature, whose mean errors reached 21%), but no tested crystal was molecular or hydrogen-bonded."}, "notes": ["Perturbation theory here doesn't take r²SCAN with spin, so the electronic permittivity is HSE06's, on the same structure.", "Harmonic stretches of bonds to H lie several per cent above the real ones.", "Any group that turns in the real crystal, and would add to the static permittivity, is held here in one orientation.", "The indices and the reflectance, at normal incidence, hold well below the gap and above the vibrations, and the polarisability is by Clausius and Mossotti's relation. A single permittivity is a mean over directions, and the single index and the reflectance follow from the mean electronic permittivity. The principal indices are listed lowest first, and the birefringence is their spread.", "Tensors have x along a and y in the plane of a and b, and a Born tensor is that of the atom at its site's listed position, with a row for each direction of the field. An element's sites are numbered in the structure's order.", "The listed frequencies are harmonic, at Γ and transverse, with each degenerate set given once. Stability away from Γ wasn't calculated.", "The static permittivity is for a cell that keeps its shape, so it leaves out any part from a piezoelectric strain.", "The remaining notes are on the crystal's structure and ground state.", "In our tests on oxides, the gap in r²SCAN with a U missed measured ones by 0.5 eV on average, and was about as often too wide as too narrow.", "r²SCAN+U can choose the wrong magnetic order, or give one to a crystal that really has none."], "values": {"static_permittivity": 5.81, "electronic_permittivity": 2.43, "ionic_permittivity": 3.38, "refractive_index": 1.56, "principal_refractive_indices": [1.542, 1.551, 1.579], "birefringence": 0.037, "reflectance_below_the_gap": 0.047, "electronic_polarisability_Å3_per_formula_unit": 10.7, "static_permittivity_tensor": [[5.82, 0, -0.05], [0, 6.21, 0], [-0.05, 0, 5.39]], "electronic_permittivity_tensor": [[2.38, 0, -0.02], [0, 2.41, 0], [-0.02, 0, 2.49]], "born_charges_e": [{"site": "Cr", "mean": 2.17, "tensor": [[2.23, -0.04, 0.02], [0.01, 2.04, 0.04], [0.11, -0.02, 2.26]]}, {"site": "H1", "mean": 0.66, "tensor": [[0.73, 0.21, -0.42], [0.12, 0.44, -0.22], [-0.46, -0.36, 0.82]]}, {"site": "H2", "mean": 0.58, "tensor": [[0.73, -0.21, 0.33], [-0.16, 0.54, -0.15], [0.24, -0.14, 0.48]]}, {"site": "H3", "mean": 0.69, "tensor": [[0.3, 0.04, -0.11], [0.04, 0.35, 0.02], [-0.07, -0.04, 1.41]]}, {"site": "H4", "mean": 0.56, "tensor": [[0.49, 0.18, 0.03], [0.18, 0.86, -0.03], [0.03, -0.05, 0.32]]}, {"site": "H5", "mean": 0.67, "tensor": [[0.67, 0.01, -0.58], [0.05, 0.3, -0.01], [-0.39, 0.05, 1.05]]}, {"site": "H6", "mean": 0.73, "tensor": [[0.6, -0.42, 0.41], [-0.31, 1.01, -0.52], [0.25, -0.39, 0.59]]}, {"site": "S", "mean": 3.69, "tensor": [[3.63, -0.08, 0.04], [0.01, 3.57, 0.11], [-0.09, -0.15, 3.87]]}, {"site": "O1", "mean": -1.57, "tensor": [[-2.01, 0.68, 0.22], [0.72, -1.42, 0.07], [0.26, 0.12, -1.27]]}, {"site": "O2", "mean": -1.05, "tensor": [[-0.96, -0.21, 0.06], [-0.19, -0.92, 0.07], [0.04, 0.23, -1.26]]}, {"site": "O3", "mean": -1.59, "tensor": [[-1.0, -0.29, -0.11], [-0.34, -1.87, -0.59], [-0.11, -0.64, -1.91]]}, {"site": "O4", "mean": -1.09, "tensor": [[-1.17, -0.11, 0.01], [-0.07, -0.77, 0.13], [0.1, 0.16, -1.33]]}, {"site": "O5", "mean": -1.26, "tensor": [[-1.49, 0.2, 0.16], [0.15, -1.1, 0.13], [0.06, 0.08, -1.19]]}, {"site": "O6", "mean": -1.64, "tensor": [[-1.05, 0.09, -0.51], [0.09, -1.31, 0.47], [-0.58, 0.48, -2.57]]}, {"site": "O7", "mean": -1.56, "tensor": [[-1.69, -0.57, 0.46], [-0.59, -1.73, 0.17], [0.6, 0.25, -1.27]]}], "infrared_active_frequencies_cm-1": [69, 70, 80, 87, 89, 103, 109, 120, 130, 134, 140, 143, 155, 156, 165, 183, 186, 209, 211, 215, 230, 251, 252, 258, 274, 279, 282, 401, 405, 420, 420, 430, 435, 474, 474, 477, 493, 536, 557, 572, 578, 583, 592, 605, 606, 629, 643, 676, 707, 725, 737, 766, 778, 787, 817, 835, 841, 889, 904, 957, 958, 991, 993, 1054, 1078, 1115, 1117, 1127, 1133, 1623, 1626, 1657, 1660, 1664, 1679, 3139, 3170, 3298, 3303, 3305, 3310, 3330, 3371, 3477, 3482, 3584, 3590], "permittivity_that_each_adds": [0.0, 0.03, 0.04, 0.25, 0.0, 0.14, 0.0, 0.09, 0.14, 0.23, 0.12, 0.02, 0.23, 0.05, 0.1, 0.26, 0.0, 0.05, 0.08, 0.08, 0.0, 0.01, 0.03, 0.0, 0.3, 0.03, 0.05, 0.0, 0.02, 0.0, 0.0, 0.02, 0.0, 0.01, 0.0, 0.01, 0.0, 0.02, 0.01, 0.02, 0.0, 0.07, 0.0, 0.04, 0.06, 0.03, 0.01, 0.09, 0.04, 0.08, 0.0, 0.0, 0.0, 0.07, 0.0, 0.0, 0.0, 0.01, 0.02, 0.0, 0.03, 0.0, 0.0, 0.1, 0.01, 0.05, 0.07, 0.02, 0.01, 0.0, 0.0, 0.0, 0.01, 0.0, 0.0, 0.01, 0.02, 0.04, 0.0, 0.0, 0.0, 0.01, 0.0, 0.01, 0.0, 0.0, 0.01], "other_optical_frequencies_cm-1": [], "highest_polar_longitudinal_frequency_cm-1": 3605}, "structure": {"cell": {"a": 5.629, "b": 13.271, "c": 7.485, "beta": 95.21}, "sites": [["Cr", "4a", 0, 0.134, 0], ["H", "4a", 0.0863, 0.1051, 0.3567], ["H", "4a", 0.0501, 0.3349, 0.5352], ["H", "4a", 0.1855, 0.3092, 0.7253], ["H", "4a", 0.2341, 0.1977, 0.2926], ["H", "4a", 0.3654, 0.0812, 0.7924], ["H", "4a", 0.3894, 0.0252, 0.9793], ["S", "4a", 0.2387, 0.3832, 0.0808], ["O", "4a", 0.021, 0.4406, 0.1118], ["O", "4a", 0.1685, 0.1321, 0.2562], ["O", "4a", 0.1829, 0.3005, 0.9518], ["O", "4a", 0.1996, 0.3091, 0.595], ["O", "4a", 0.3207, 0.0859, 0.9165], ["O", "4a", 0.3313, 0.3351, 0.2544], ["O", "4a", 0.4208, 0.4506, 0.0158]], "relaxed_in": "r²SCAN+U (U = 1 eV on Cr)", "starting_structure": "a measured one from the Crystallography Open Database"}, "ground_state": {"method": "r²SCAN+U", "program": "dft", "energy_above_hull_meV_per_atom": 62, "magnetic_order": "antiferromagnetic"}, "notes_on_the_results": {"notes": ["Of the 3.38 that the ions add to the mean permittivity, 0.30 comes from the vibration at 274 cm⁻¹ (kinetic energy 76% O and 11% Cr). The lowest vibration that adds 0.1 or more is at 87 cm⁻¹ (77% O and 17% Cr), and adds 0.25. The polar vibrations' mean frequency, weighted by what each adds and taken over inverse squares, is 168 cm⁻¹. That leaves out those under 87 cm⁻¹, which together add only 0.07.", "The lowest optical vibration's kinetic energy is 61% O, 21% Cr and 16% S, and the highest one's 94% H.", "For comparison, the crystal was relaxed again and calculated wholly in PBEsol, with a U of 2.8 eV on Cr. Its volume there is 0.4% smaller. Its gap on the k-mesh is then 2.80 eV. That gives a mean electronic permittivity of 2.66 and a static one of 6.02, with the lowest vibration at 69 cm⁻¹. That relaxation, and any run in PBEsol with phonons or Berry phases, count in this record's times, but not in its values."]}, "run_times": {"this_property": ["r²SCAN+U finite-difference Γ-point phonons with their ground state (60 atoms, 24 k-points, spin-polarised): 56 min on 16 vCPUs (Intel Xeon).", "r²SCAN+U single point with Berry-phase polarisation, 91 runs (60 atoms, 60 k-points, spin-polarised): 43 s to 3.0 min each on 16 vCPUs, summing to 2.7 h.", "HSE06 single point (60 atoms, 8 k-points, spin-polarised): 6.0 min on 16 vCPUs (Intel Xeon).", "HSE06 DFPT permittivity and Born charges with their ground state (60 atoms, 8 k-points, further k-points of its own for the field's response, spin-polarised): 12 min on 32 vCPUs (Intel Xeon).", "PBEsol+U single point, 2 runs (60 atoms, 16 k-points, spin-polarised): 14 to 20 s each on 16 vCPUs (Intel Xeon).", "PBEsol+U search for the lowest filling of the orbitals (60 atoms, 6 k-points, spin-polarised, light settings): 24 s on 4 vCPUs (Intel Xeon).", "PBEsol+U relaxation, 3 runs (60 atoms, spin-polarised): from 28 s (16 k-points, 9 steps) to 42 s (16 k-points, 4 steps) on 16 vCPUs, summing to 1.9 min.", "PBEsol+U single point with band energies, 2 runs (60 atoms, 80 k-points, spin-polarised): 2.1 min (bands at 31 k-points) and 2.2 min (bands at 57 k-points) on 16 vCPUs (Intel Xeon).", "PBEsol+U DFPT Γ-point phonons, permittivity and Born charges with their ground state (60 atoms, 24 k-points, further k-points of its own for the field's response, spin-polarised): 14 min on 16 vCPUs (Intel Xeon).", "Together these used 72 vCPU-hours."]}}